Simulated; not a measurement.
{"film": "Mo2N", "face": "β-Mo₂N(001)", "precursor": "MoF6", "co_reactants": ["(CH3)2NNH2"], "about": "A calculated cycle of thermal atomic layer deposition (ALD), in growth on one face of the film itself, so it says nothing of nucleation on another material. Its values are calculated, and use a measurement only where they say so. The precursor and the process may never have been tried, and volatility wasn't calculated. * marks an adsorbed species, (g) a gas and (s) a solid. Formulas show which atoms are joined, and no multiple bonds.", "caveat": "In rev-vdW-DF2's tests of this slab with Cl, CO and an adatom, a finer k-mesh than the energies' moved an energy of adsorption by up to 0.03 eV (1.3%), a wider cell (where the site was the same) by 0.01 eV (0.4%), and more held layers by 0.01 eV (0.6%), where the percentages are of those energies' mean size. In rev-vdW-DF2 3.5% of the bulk crystal's phonon modes are imaginary, down to 125i cm⁻¹, so it may distort, though this slab didn't. By that functional's static energies this ending would take up more N wherever the film is stable, so a lone fragment here binds to a face that would probably be partly covered. Vibrations are taken on a rigid slab, so by the reduced mass the stretch of a bond to one of its N, other than H's, can be a quarter or more too low. The film is taken to be this form of the crystal, though it may grow in another, or be amorphous.", "series": ["Thermal ALD on β-Mo₂N(001) with (CH3)2NNH2, in which the metal's precursor changes", "Thermal ALD on β-Mo₂N(001) from MoF6, in which the co-reactant changes", "Thermal ALD from MoF6 and (CH3)2NNH2, in which the film or its face changes"], "conditions": "MoF6 at 10 Pa for 2 s, then (CH3)2NNH2 at 100 Pa for 10 s, each followed by 5 s in vacuum.", "method": {"slab": "The slab was cut from the crystal at rev-vdW-DF2's lattice (a = 4.244, c = 7.987 Å), and is 10.3 Å thick, with its lowest 67% of atoms held and Mo and N outermost. In rev-vdW-DF2 it had the lowest surface energy of 12 endings with the film's own formula, of 8 low-index faces that aren't polar, each in its smallest cell.", "dft": "Plane-wave PAW DFT in our DFT code. Each adsorbed fragment and each step was calculated alone on a slab about 11 to 14 Å wide. Learned potentials proposed poses and paths, and rev-vdW-DF2 gave the structures and the adsorbates' harmonic vibrations. r²SCAN+rVV10, optB88-vdW and RPBE are single points on those. optB88-vdW is close kin to rev-vdW-DF2, so their agreement shows little. RPBE has no dispersion, and can leave a molecule unbound on those structures, which acts as a false barrier to its landing, so its kinetics means little for bulky precursors.", "network": "The steps were listed by rule: the loss of each ligand, the scissions of small fragments, chosen transfers of H and of ligands, and the ways to volatile products. A step outside that list may be faster. A metal complex or silane that any of our cycles doses is taken only in the pose in which it lands, even where a step makes it on the face. Some have a form that is lower by 0.2 to about 2 eV, so such a step can be far too slow. A larger ligand breaks down only by the one or two routes that a rough search with the learned potential PET-MAD found easiest, and takes H in one order. That choice matters: for one Ru precursor, adding other cycles' carbon fragments cut the growth 7 to 600 times, and the precursor's own deposition thousands of times. On a nitride the metal can also take one NH3, or a fragment of it, which may have fewer H as ligands leave. It keeps that while its other ligands leave in one assumed order. The metal and its N then join a nitride as at a kink, bare or with one adsorbed O, or in the further run with one halogen, and nitrides can grow in every run. No N bridges two adsorbed metal atoms, and the slab's own N can be bonded to, but leaves only by way of the solid. An amine or a hydrazine gives the metal N only by breaking on the face. For crowding, species with only N, H and the metal count as a co-reactant's, whichever reactant brought their N.", "rates": "Harmonic transition-state theory, on the adsorbates' own modes less a saddle's lowest, with those under 50 cm⁻¹ raised to that, and ideal gases with their full entropy. There's no tunnelling, and equivalent paths count once. Diffusion and a molecule's landing in its adsorbed state are assumed to have no barrier. An atom joins or leaves a solid, with no barrier, as a bare adatom. On a flat face a lone one usually lies well above the solid, so the last ligand may leave more easily at a real step or island. A metal atom can also do so with one of the face's O, as at a kink, and in a further run with one halogen. Either can give etching, which may or may not be real. Where DFT's layers of a compound film's own elements, or of Al or Zn, gather into islands, atoms also pass straight between those and the solids, which can speed etching as well as growth, though a step's values are a lone adatom's. Other atoms first have to leave theirs.", "simulation": "Our own mean-field rate equations, with 15 sites a nm² and nothing fitted to measurements, ran from the clean face for up to 100 cycles. Residues can go on building up for thousands, so even a growth that isn't marked as still changing may later fall, or stop. By-products never return, one with a metal, Si or B but no C or H leaves no faster than its vapour pressure in that functional allows (where it isn't also a reactant, and the calculated solids and 100 Pa of O2 can make it up; RPBE's is often many powers of ten above the others', and can give false etching), and the face keeps its structure. In a cycle, residues stay on top and block the face, and a solid that their chemical potentials favour is only noted. The precursor was also run by itself, on the steps that all its cycles on this face share, and once more with its metal's carbides, nitrides, oxides and phosphides free to grow and one atomic layer of the film within reach. Any carbon of its own can also become graphite, with no barrier, in a third such run, and in no other. In those three its own O, and its N except on a nitride, are crowded as its other fragments are. No other solid has a surface of its own, so the model can miss the growth of an oxide that ends a real window. The cycles ended sooner only where they repeated exactly, or were very slow to integrate. Any others are marked as still changing if their deposit varied by over 5% plus 0.005 atoms a nm² in the last 30, unless they swing. A swing's mean can depend on the time steps. The metal and each calculated compound of the film's two elements can grow, with no barrier to nucleation or to mixing, though a bare metal atom reaches a compound only through its pure solid, and one atomic layer of the earlier film can react in each cycle, or in the whole of a reactant's run by itself. Many windows rest on that depth. Bare foreign adatoms that are under 1e-20 a site name no solid, unless the face also holds islands of them, or bare carbon chains.", "crowding": "A fragment's binding weakens as in DFT's layers of it, or of one with the same two or more atoms other than H, and steeply beyond the densest, which a small cell can make too sharp for a large ligand. Any other, and NH3, is raised by the layer's spreading pressure times its van der Waals footprint, and if it's volatile by at most its binding. Any attraction in DFT's layers is left out, unless single atoms gather into islands. A gas with a calculated vapour pressure counts as volatile above 1e-4 Pa, a sharp switch that can itself start or stop the growth. Only this cycle's own layers lend their curves, so another cycle on this face may crowd the same fragment differently. A molecule that may lie on top of the layer takes almost no room, so one that evaporates slowly can pile up past a layer. A metal complex's saddle is raised as its reactants are, and any other by the mean of its two sides. There are no hydrogen bonds between unlike species, so NH3 and H2O are hindered too much. In 5678 of our rev-vdW-DF2 calculations of a fragment or a saddle in a layer of another, made after this rule was chosen, the mean rise was 0.52 eV, and 0.80 eV by this rule, whose mean error was 0.50 eV (77% of the rises' mean size). 40% of those layers were of O, CO, Cl or F, and 75% on pure metals. A full layer can jam, since a step's products need their whole size in it, which can give a false lack of growth. Growth can be very sensitive to those sizes: making one residue 7% smaller cut one cycle's a hundredfold, and giving fragments that differ only in H their own sizes, in place of one, moved some onsets by over 200 K, in several functionals alike. The model also assumes that H crowds only H, that bare metal atoms crowd only each other, that a co-reactant's own O, N, halogen, Si, B, Al or Zn species crowd only each other (but for O beside a halide or oxide precursor), and that all the rest crowd each other. In DFT's layers those groups do crowd each other. The assumption stands in for a real layer's defects and for reactions on top of it, so the groups' amounts can add up to more than a real face holds. One further run has a single group. Where a layer was calculated in two cells, and its lone fragment binds more strongly in the wider one than in the narrower, that gain is left out, as is any smaller repulsion."}, "checks_against_measurements": ["This model missed our pass mark against published processes (70% of each outcome right, and temperatures within 50 K, better than guessing their median and 75% in order). So did an earlier version, whose cases guided its changes. It ran at its own doses, on flat faces, and is fitted to no case, but wasn't built blind to any. Growth counted, self-limited or not, at any temperature that the paper tried, unless one foreign solid stayed favoured. The figures are rev-vdW-DF2's. Its new cases are too few for a pass. Of 6 processes that grew the metal, it grew it in 3, but all of those are just old cases with one more dose. In 6 that grew an oxide or a nitride, it grew no metal, but nothing else either. For 7 precursors, its temperatures of decomposition were a mean 219 K from the published ones (42% of the absolute temperature; +162 K with its sign), or 120 K (23%; +40 K) if their carbon can become graphite, against 85 K for guessing their median. Many of the published ones are only upper bounds, and one is disputed. On the old cases, which are no test of the changes, it grew the metal in 19 of the 24 that did (RPBE in 4, and rev-vdW-DF2 in 2 if every adsorbate crowds every other), and wrongly in 3 of the 11 that didn't. It was off by 78 K (16%; +58 K) in 18 lowest reported temperatures of growth, against 47 K for guessing, and by 267 K (50%; +255 K) in 8 of decomposition, or 126 K (24%; +37 K) with graphite, against 86 K. Temperatures outside 50 to 650 °C count as those ends, and without graphite 9 of the 15 precursors didn't decompose below 650 °C. Most of the processes that grew the metal burn the ligands of Ru, Rh or Ir, and none confirms the model's growth from a chloride, or of a silicide or an aluminide.", "The model also missed our pass mark on published processes for Co, Cu, Ni, Pt, W and four nitrides, with no silicide or aluminide among them. They were listed beforehand, but the model was then changed after runs on closely related cycles, and a few weren't calculated. In rev-vdW-DF2 it grew the metal in 13 of 15 that did (7 if every adsorbate crowds every other, and 4 in RPBE), though two of those were only a Cu precursor's own decomposition. The count stayed at 13 until more of nitrogen's steps were added, which made it 14, but that came after these results had been seen, so the gain is no test. It grew the metal in just 2 of 12 more that had been set aside as poorer tests. It grew a conducting nitride in 2 of 10 that did, and only from 450 °C. Of 28 that gave an oxide, another nitride or nothing, it wrongly grew the conductor in 11 (4 with that crowding), and nothing in 14. With O₂ or O₃ as the only co-reactant, all 12 processes of Co, Cu, Ni and W really gave oxides, but it gave the metal in 7. It was off by a mean 122 K (23% of the absolute temperature; +89 K with its sign) in 11 lowest reported temperatures of growth, most of all on the nitrides, against 79 K for guessing their median. In 11 temperatures of decomposition, many only bounds and none on Cu or Ni, it was off by 264 K (51%; +264 K), or 135 K (26%; +84 K) with graphite, against 66 K. Those figures count as 650 °C the 2 that didn't grow below that, and the 7 that didn't decompose (1 with graphite).", "Against the tabulated enthalpies of 26 whole reactions of 12 precursors (halides, carbonyls and RuO₄), for each molecule of precursor, the mean absolute error was 1.57 eV (47% of the mean size) in rev-vdW-DF2, 1.59 (47%) in r²SCAN+rVV10, 1.94 (57%) in optB88-vdW and 1.76 (52%) in RPBE. Every one was too far uphill in every method, so the methods' spread doesn't show this error. VASP repeated three of them in all but RPBE, and was a further 0.05 to 0.36 eV uphill (2% to 13% of the error). In rev-vdW-DF2, 93 differences between them of over 0.3 eV (5.1 on average) were 15% off, and 95% had the right sign. So rev-vdW-DF2 missed our pass mark (0.5 eV and 15%). For 3 that burn two precursors' ligands, the mean absolute error was 5.53 eV (8.9% of the mean size) in rev-vdW-DF2, 4.46 (7.1%) in r²SCAN+rVV10, 5.67 (9.1%) in optB88-vdW and 4.88 (7.8%) in RPBE. So rev-vdW-DF2 missed our pass mark (the same).", "Against 15 barriers of small molecules on Ru, Rh, Ir and NiAl, derived from measurements (three are those of functionals that match molecular beams, one of them RPBE), the mean absolute error was 0.41 eV (46% of the mean size) in rev-vdW-DF2, 0.50 (55%) in r²SCAN+rVV10, 0.35 (39%) in optB88-vdW and 0.16 (18%) in RPBE. On average rev-vdW-DF2 put the 7 from the gas 0.56 eV (77%) too low, the 5 splittings on the surface 0.29 eV (31%) too low and the 3 recombinations 0.28 eV (22%) too high. In rev-vdW-DF2, 29 differences between them of over 0.2 eV (0.87 on average) were 58% off, and 86% had the right sign. So rev-vdW-DF2 missed our pass mark (0.2 eV and 25%, with differences under 50% off and 85% right in sign). RPBE met it. Trends between faces are barely tested. No measured case had a halogen, a precursor or a large ligand, or was on Mo or a silicide.", "Against 9 binding energies of H, O and small molecules on Ru, Rh and Ir, derived from measurements, the mean absolute error was 0.33 eV (29% of the mean size) in rev-vdW-DF2, 0.49 (43%) in r²SCAN+rVV10, 0.33 (29%) in optB88-vdW and 0.29 (25%) in RPBE. In rev-vdW-DF2, all of them were too strong. RPBE's error is mostly that of NH₃ and two alkanes, which it binds too weakly or not at all. In rev-vdW-DF2, 7 differences between them of over 0.2 eV (0.61 on average) were 25% off, and 100% had the right sign. So rev-vdW-DF2 missed our pass mark (0.2 eV and 25%, with differences under 50% off and 85% right in sign). Trends between faces are barely tested. No measured case had a halogen, a precursor or a large ligand, or was on Mo or a compound."], "this_network": {"fragments": 105, "steps": {"with a saddle": 204, "with no saddle on their lowest proposed path": 5, "with an estimated top": 10, "dropped, since a fragment of theirs falls apart by itself": 2, "left out for want of a value": 1}, "layers": 13, "left_out": ["Mo(NH)F5* + H* → Mo(NH)F4* + HF*"]}, "how_steps_are_given": "Each functional's list is the reaction energy and the barrier (electronic, in eV), and log10 of the rate constant per second at 200, 300 and 400 °C. All are for the bare face, and count from reactants that lie apart, so crowding changes them. A rate is the constant times each reactant's coverage, and a landing's is for one site at its dose's pressure. The bonds and the prefactor are rev-vdW-DF2's, and the prefactor goes with the electronic barrier at 300 °C. The lists of fastest steps rank only scissions, chosen transfers and desorption, and not additions or most other reverse steps, which may be faster.", "cycle": {"simulation": "rev-vdW-DF2's at 400 °C", "outcome": "no growth of Mo2N, with solid MoF3 favoured", "route": "A closed route for one unit of film, which doesn't run at any useful rate. It's pieced together from the commonest steps in any of that simulation's cycles, with a preference for taking up a co-reactant and for ordinary by-products.", "net": {"reaction": "2 MoF6(g) + 4 (CH3)2NNH2(g) → Mo2N(s) + 4 CH3NCH2(g) + 3/2 N2(g) + 12 HF(g)", "electronic energy, and free energy at 200, 300 and 400 °C with each gas at 1 bar, in eV": {"rev-vdW-DF2": [3.97, -5.02, -6.7, -8.4], "r²SCAN+rVV10": [4.9, -4.08, -5.76, -7.46], "optB88-vdW": [4.4, -4.58, -6.27, -7.96], "RPBE": [2.68, -6.3, -7.99, -9.68]}, "agreement": "The functionals agree on the sign at 300 °C, where they differ by up to 2.23 eV, or 33% of its mean size."}, "doses": [{"dose": "MoF6", "sum": "2 MoF6(g) + N* → Mo2N(s) + 12 F*", "steps": [{"step": "MoF6(g) → MoF6*", "times": "2", "rev-vdW-DF2": [-3.83, 0.0, 3.7, 3.7, 3.7], "r²SCAN+rVV10": [-5.04, 0.0, 3.7, 3.7, 3.7], "optB88-vdW": [-4.06, 0.0, 3.7, 3.7, 3.7], "RPBE": [-2.58, 0.0, 3.7, 3.7, 3.7]}, {"step": "MoF6* → MoF5* + F*", "times": "2", "rev-vdW-DF2": [-2.26, 0.13, 10.9, 11.1, 11.3], "r²SCAN+rVV10": [-2.28, 0.36, 8.5, 9.1, 9.6], "optB88-vdW": [-2.19, 0.18, 10.3, 10.6, 10.9], "RPBE": [-2.12, 0.43, 7.7, 8.5, 9.0], "bonds_at_the_saddle": "Mo–F 2.68 Å", "log10_prefactor": 12.3}, {"step": "MoF5* → MoF4* + F*", "times": "2", "rev-vdW-DF2": [-0.33, 0.94, 3.6, 5.3, 6.5], "r²SCAN+rVV10": [-0.32, 1.04, 2.5, 4.4, 5.7], "optB88-vdW": [-0.36, 0.9, 4.0, 5.6, 6.8], "RPBE": [-0.28, 0.85, 4.5, 6.1, 7.2], "bonds_at_the_saddle": "Mo–F 3.03 Å", "log10_prefactor": 13.6}, {"step": "MoF4* → MoF3* + F*", "times": "2", "rev-vdW-DF2": [0.27, 0.81, 4.6, 6.1, 7.2], "r²SCAN+rVV10": [0.55, 1.11, 1.4, 3.4, 4.9], "optB88-vdW": [0.32, 0.85, 4.2, 5.7, 6.9], "RPBE": [0.11, 0.72, 5.5, 6.8, 7.8], "bonds_at_the_saddle": "Mo–F 3.35 Å", "log10_prefactor": 13.2}, {"step": "MoF3* → MoF2* + F*", "times": "2", "rev-vdW-DF2": [0.01, 0.5, 7.5, 8.4, 9.1], "r²SCAN+rVV10": [0.06, 0.56, 6.8, 7.9, 8.6], "optB88-vdW": [-0.08, 0.4, 8.6, 9.3, 9.8], "RPBE": [0.0, 0.54, 7.0, 8.0, 8.7], "bonds_at_the_saddle": "Mo–F 3.60 Å", "log10_prefactor": 12.8}, {"step": "MoF2* → MoF* + F*", "times": "2", "rev-vdW-DF2": [0.26, 0.69, 6.5, 7.8, 8.7], "r²SCAN+rVV10": [0.34, 0.76, 5.7, 7.1, 8.1], "optB88-vdW": [0.31, 0.74, 6.0, 7.3, 8.3], "RPBE": [0.02, 0.51, 8.4, 9.4, 10.0], "bonds_at_the_saddle": "Mo–F 2.72 Å", "log10_prefactor": 13.8}, {"step": "MoF* → Mo* + F*", "times": "2", "rev-vdW-DF2": [0.73, 1.07, 1.1, 3.1, 4.5], "r²SCAN+rVV10": [0.77, 1.08, 1.0, 3.0, 4.4], "optB88-vdW": [0.68, 1.04, 1.4, 3.4, 4.7], "RPBE": [0.84, 1.29, -1.3, 1.1, 2.8], "bonds_at_the_saddle": "Mo–F 3.32 Å", "log10_prefactor": 12.5}, {"step": "Mo* → Mo(s)", "times": "2", "reaction_energy_eV": {"rev-vdW-DF2": -2.04, "r²SCAN+rVV10": -2.27, "optB88-vdW": -1.96, "RPBE": -2.14}}, {"step": "2 Mo(s) + N* → Mo2N(s)", "reaction_energy_eV": {"rev-vdW-DF2": 0.17, "r²SCAN+rVV10": 0.2, "optB88-vdW": 0.15, "RPBE": 0.36}}]}, {"dose": "(CH3)2NNH2", "sum": "4 (CH3)2NNH2(g) + 12 F* → 4 CH3NCH2(g) + 3/2 N2(g) + 12 HF(g) + N*", "steps": [{"step": "(CH3)2NNH2(g) → (CH3)2NNH2*", "times": "4", "rev-vdW-DF2": [-1.85, 0.0, 5.0, 5.0, 4.9], "r²SCAN+rVV10": [-2.02, 0.0, 5.0, 5.0, 4.9], "optB88-vdW": [-1.9, 0.0, 5.0, 5.0, 4.9], "RPBE": [-0.53, 0.0, 4.7, 4.0, 3.5]}, {"step": "(CH3)2NNH2* → N(CH3)2* + NH2*", "times": "4", "rev-vdW-DF2": [-1.8, 0.19, 11.6, 11.9, 12.1], "r²SCAN+rVV10": [-1.93, 0.26, 10.9, 11.3, 11.6], "optB88-vdW": [-1.86, 0.17, 11.9, 12.1, 12.3], "RPBE": [-1.76, 0.2, 11.5, 11.8, 12.0], "bonds_at_the_saddle": "N–N 1.78 Å", "log10_prefactor": 13.6}, {"step": "N(CH3)2* → CH3NCH2* + H*", "times": "4", "rev-vdW-DF2": [-0.66, 0.49, 8.9, 9.6, 10.0], "r²SCAN+rVV10": [-0.59, 0.54, 8.4, 9.1, 9.7], "optB88-vdW": [-0.51, 0.58, 8.0, 8.8, 9.3], "RPBE": [-0.36, 0.7, 6.7, 7.7, 8.4], "bonds_at_the_saddle": "C–H 1.48 Å", "log10_prefactor": 13.9}, {"step": "CH3NCH2* → CH3NCH2(g)", "times": "4", "rev-vdW-DF2": [2.5, 2.5, -8.4, -3.8, -0.6], "r²SCAN+rVV10": [2.68, 2.68, -10.3, -5.4, -1.9], "optB88-vdW": [2.44, 2.44, -7.8, -3.3, -0.2], "RPBE": [1.28, 1.28, 4.6, 6.9, 8.5], "log10_prefactor": 18.2}, {"step": "NH2* → NH* + H*", "times": "4", "rev-vdW-DF2": [-0.28, 1.1, 2.9, 4.7, 6.0], "r²SCAN+rVV10": [-0.14, 1.23, 1.5, 3.5, 5.0], "optB88-vdW": [-0.21, 1.15, 2.4, 4.3, 5.6], "RPBE": [-0.09, 1.25, 1.4, 3.4, 4.9], "bonds_at_the_saddle": "N–H 1.34 Å", "log10_prefactor": 14.4}, {"step": "NH* → H* + N*", "times": "4", "rev-vdW-DF2": [-0.07, 1.09, 2.9, 4.7, 6.0], "r²SCAN+rVV10": [-0.04, 1.09, 2.9, 4.7, 5.9], "optB88-vdW": [-0.01, 1.12, 2.5, 4.4, 5.7], "RPBE": [0.01, 1.11, 2.6, 4.5, 5.8], "bonds_at_the_saddle": "N–H 1.45 Å", "log10_prefactor": 14.3}, {"step": "F* + H* → HF*", "times": "12", "rev-vdW-DF2": [1.42, 1.48, -2.5, 0.4, 2.3], "r²SCAN+rVV10": [1.52, 1.58, -3.5, -0.4, 1.6], "optB88-vdW": [1.44, 1.52, -2.7, 0.2, 2.1], "RPBE": [1.35, 1.49, -2.3, 0.4, 2.3], "bonds_at_the_saddle": "F–H 1.16 Å", "log10_prefactor": 13.5}, {"step": "HF* → HF(g)", "times": "12", "rev-vdW-DF2": [0.49, 0.49, 9.5, 10.4, 11.0], "r²SCAN+rVV10": [0.6, 0.6, 8.4, 9.5, 10.2], "optB88-vdW": [0.5, 0.5, 9.5, 10.4, 10.9], "RPBE": [0.15, 0.15, 13.0, 13.1, 13.1], "log10_prefactor": 14.7}, {"step": "2 N* → N2*", "times": "3/2", "rev-vdW-DF2": [1.16, 2.63, -15.4, -10.5, -7.1], "r²SCAN+rVV10": [1.11, 2.58, -14.9, -10.0, -6.7], "optB88-vdW": [1.17, 2.56, -14.7, -9.9, -6.6], "RPBE": [1.05, 2.5, -14.0, -9.3, -6.1], "bonds_at_the_saddle": "N–N 2.15 Å", "log10_prefactor": 12.6}, {"step": "N2* → N2(g)", "times": "3/2", "rev-vdW-DF2": [1.45, 1.45, 1.8, 4.4, 6.2], "r²SCAN+rVV10": [1.52, 1.52, 1.1, 3.8, 5.7], "optB88-vdW": [1.38, 1.38, 2.6, 5.0, 6.8], "RPBE": [0.55, 0.55, 11.4, 12.3, 12.9], "log10_prefactor": 17.1}]}]}, "competing_reactions": {"fastest_steps_of_each_reactant_and_ligand": {"MoF6*": [{"step": "MoF6* → MoF5* + F*", "values": "as above"}, {"step": "MoF6* + H* → MoF5* + HF*", "rev-vdW-DF2": [-0.84, 1.02, -1.6, 0.5, 2.0], "r²SCAN+rVV10": [-0.76, 1.42, -5.9, -3.0, -1.0], "optB88-vdW": [-0.75, 1.04, -1.9, 0.3, 1.8], "RPBE": [-0.77, 1.28, -4.5, -1.9, 0.0], "bonds_at_the_saddle": "Mo–F 1.97 Å, F–H 1.58 Å", "log10_prefactor": 9.4}, {"step": "MoF6* → MoF6(g)", "rev-vdW-DF2": [3.83, 3.83, -23.6, -16.6, -11.8], "r²SCAN+rVV10": [5.04, 5.04, -36.4, -27.2, -20.8], "optB88-vdW": [4.06, 4.06, -26.0, -18.6, -13.4], "RPBE": [2.58, 2.58, -10.2, -5.6, -2.4], "log10_prefactor": 17.1}], "(CH3)2NNH2*": [{"step": "(CH3)2NNH2* → N(CH3)2* + NH2*", "values": "as above"}, {"step": "(CH3)2NNH2* → CH3N(CH2)NH2* + H*", "rev-vdW-DF2": [-0.49, 0.63, 7.2, 8.1, 8.7], "r²SCAN+rVV10": [-0.49, 0.68, 6.7, 7.7, 8.4], "optB88-vdW": [-0.43, 0.72, 6.3, 7.3, 8.1], "RPBE": [-0.3, 0.8, 5.4, 6.6, 7.5], "bonds_at_the_saddle": "C–H 1.46 Å", "log10_prefactor": 13.7}, {"step": "(CH3)2NNH2* → (CH3)2NNH2(g)", "rev-vdW-DF2": [1.85, 1.85, -0.8, 2.4, 4.7], "r²SCAN+rVV10": [2.02, 2.02, -2.6, 0.9, 3.4], "optB88-vdW": [1.9, 1.9, -1.2, 2.1, 4.4], "RPBE": [0.53, 0.53, 13.0, 13.1, 13.1], "log10_prefactor": 18.7}]}, "the_precursor_alone": {"about": "One dose and purge of the precursor on the clean face at 400 °C, in rev-vdW-DF2's simulation.", "gases_given_off_less_taken_up_per_nm2": {"MoF6(g)": -11, "MoF5(g)": 11}, "left_on_each_nm2": {"F*": 11, "N*": 5.0}, "doubt": "For its gases to leave at 400 °C, the model's crowding has to weaken their binding: MoF5's by at least 2.6 eV. On a real face they may stay, or react in another way.", "one_of_its_routes": "MoF6(g) → MoF5(g) + F*", "steps": [{"step": "MoF6(g) → MoF6*", "values": "as above"}, {"step": "MoF6* → MoF5* + F*", "values": "as above"}, {"step": "MoF5* → MoF5(g)", "rev-vdW-DF2": [5.48, 5.48, -37.7, -27.7, -20.7], "r²SCAN+rVV10": [6.39, 6.39, -47.5, -35.8, -27.6], "optB88-vdW": [5.56, 5.56, -38.6, -28.5, -21.4], "RPBE": [3.96, 3.96, -21.5, -14.4, -9.4], "log10_prefactor": 20.4}]}, "by_thermodynamics": {"about": "Each reactant's most favourable overall reaction by itself or with the film, whatever its rate, among the calculated solids and this network's gases, by rev-vdW-DF2's free energy at 300 °C.", "MoF6": "none", "(CH3)2NNH2": {"reaction": "6 Mo2N(s) + (CH3)2NNH2(g) → 2 Mo2C(s) + 8 MoN(s) + 4 H2(g)", "electronic energy, and free energy at 200, 300 and 400 °C with each gas at 1 bar, in eV": {"rev-vdW-DF2": [-3.08, -5.1, -5.33, -5.57], "r²SCAN+rVV10": [-3.04, -5.06, -5.3, -5.54], "optB88-vdW": [-3.21, -5.23, -5.47, -5.71], "RPBE": [-1.44, -3.46, -3.69, -3.93]}, "agreement": "The functionals agree on the sign at 300 °C, where they differ by up to 1.78 eV, or 36% of its mean size."}}, "decomposition_in_the_gas": {"method": "Single points in Gaussian bases in our DFT code, on PBE0-D3(BJ) structures, for the single steps that a search with the learned potential OrbMol-v2 found likeliest. Saddles have transition-state theory's rates, and bonds that break without one a ceiling, from rejoining at every collision. The rates are for 10 Pa of the vapour in 100 Pa of N2, and are forward ones alone, so less is lost where the products rejoin. Surfaces, chains and routes of several steps aren't counted, and can be far faster. Against 5 measured rates of silanes' and aluminium alkyls' eliminations at high pressure, the rates were off by a mean factor of 18.1 in ωB97M-V, 19.8 in PBE0-D3(BJ) and 86.0 in r²SCAN-D4. As free-energy barriers, in ωB97M-V, 8 differences between them of over 0.2 eV (0.68 on average) were 29% off, and 100% had the right sign. So ωB97M-V missed our pass mark (tenfold, with differences under 50% off and 85% right in sign). No transition metal's rate was checked, nor the slowing at low pressure. These rates aren't in the simulation.", "MoF6": {"fastest_at_400_°C": "MoF6 → MoF5 + F", "log10 of a ceiling on the calculated channels' forward rate per second at 200, 300 and 400 °C": {"ωB97M-V": [-19.4, -12.8, -8.2], "PBE0-D3(BJ)": [-20.0, -13.2, -8.6], "r²SCAN-D4": [-26.0, -18.2, -12.8], "ωB97M(2)": [-21.4, -14.5, -9.6], "CCSD(T)": [-19.9, -13.2, -8.6]}}, "(CH3)2NNH2": {"fastest_at_400_°C": "(CH3)2NNH2 → N(CH3)2 + NH2", "log10 of a ceiling on the calculated channels' forward rate per second at 200, 300 and 400 °C": {"ωB97M-V": [-9.6, -4.9, -1.7], "PBE0-D3(BJ)": [-8.5, -4.0, -1.1], "r²SCAN-D4": [-6.3, -2.5, 0.1], "ωB97M(2)": [-10.2, -5.3, -2.0], "CCSD(T)": [-9.4, -4.7, -1.6]}}}}, "simulated_growth": {"about": "Simulated every 25 °C. Growth is the metal's atoms a nm² in the last cycle, and counts from 0.15. It's unlimited, as in chemical vapour deposition, if it's over 30 or if a dose of the precursor by itself still deposits over a quarter as much after 200 to 1,900 s of it, on the shared steps, which lack any traps or routes that this cycle's add. That deposit may then still be changing, by tenfold or more. What one reactant deposits otherwise is named at about that share, and etching is a net loss of the metal. Such rates assume an endless supply of gas. Self-limited growth needn't be saturated, since the cycle may clear the residues that stop a reactant by itself. A window is where growth is self-limited, the metal's share of the deposit is within 9 at.% of the film's, the precursor doesn't go on depositing with its residues, and no foreign solid is named. One is named only if it's favoured at the end of every dose (in unlimited growth, of the precursor's), among the elements and the incomplete set of compounds, nearly all binary, that were calculated. The face also has to hold over one atom a nm² of each of its foreign elements, even if only in whole ligands, so a solid may be favoured within a window too. Of several, the one that gains most for each of its atoms is named, though another may be more stable. All four functionals put every checked deposition from a halide, a carbonyl or RuO4 too far uphill, by about half of its enthalpy's mean size, so a lack of growth, or etching, may be false even where they agree.", "doubt": "On a nitride the model has only some of the states through which a real cycle may run, and the metal has to lose its halogens and organic ligands before it joins the film. That can decide the outcome, so a lack of growth may be false.", "rev-vdW-DF2": {"outcomes": {"50 to 225 °C": "no growth of Mo2N, with solid MoF3 favoured", "250 °C": "no growth of Mo2N, with solid C favoured", "275 to 400 °C": "no growth of Mo2N, with solid MoF3 favoured", "425 to 650 °C": "no growth of Mo2N"}, "°C": [100, 150, 200, 250, 300, 350, 400], "Mo in a cycle": [0, 0, 0, 0, 0, 0, 0], "N in a cycle": [0, 0, 0, 0, 0, 0, 0], "Mo from the precursor alone": [0, 0, 0, 0, 0, 0, 0], "where_the_film_loses_almost_only_N,_which_can't_last": "550 °C", "at_400_°C_where_the_cycles_give_no_growth": {"left_on_each_nm2": {"F*": 13, "N*": 5.6}}}, "r²SCAN+rVV10": {"outcomes": {"50 to 400 °C": "no growth of Mo2N, with solid MoF3 favoured", "425 to 650 °C": "no growth of Mo2N"}, "°C": [100, 150, 200, 250, 300, 350, 400], "Mo in a cycle": [0, 0, 0, 0, 0, 0, 0], "N in a cycle": [0, 0, 0, 0, 0, 0, 0], "Mo from the precursor alone": [0, 0, 0, 0, 0, 0, 0], "still_changing_in_the_last_cycle": "575 °C", "where_the_film_loses_almost_only_N,_which_can't_last": "550 °C", "at_400_°C_where_the_cycles_give_no_growth": {"left_on_each_nm2": {"F*": 18, "N*": 5.6}}}, "optB88-vdW": {"outcomes": {"50 to 400 °C": "no growth of Mo2N, with solid MoF3 favoured", "425 to 650 °C": "no growth of Mo2N"}, "°C": [100, 150, 200, 250, 300, 350, 400], "Mo in a cycle": [0, 0, 0, 0, 0, 0, 0], "N in a cycle": [0, 0, 0, 0, 0, 0, 0], "Mo from the precursor alone": [0, 0, 0, 0, 0, 0, 0], "still_changing_in_the_last_cycle": "550 °C", "where_the_film_loses_almost_only_N,_which_can't_last": "525 °C", "at_400_°C_where_the_cycles_give_no_growth": {"left_on_each_nm2": {"F*": 13, "N*": 5.6}}}, "RPBE": {"outcomes": {"50 to 400 °C": "no growth of Mo2N, with solid MoF3 favoured", "425 to 650 °C": "no growth of Mo2N"}, "°C": [100, 150, 200, 250, 300, 350, 400], "Mo in a cycle": [0, 0, 0, 0, 0, 0, 0], "N in a cycle": [0, 0, 0, 0, 0, 0, 0], "Mo from the precursor alone": [0, 0, 0, 0, 0, 0, 0], "still_changing_in_the_last_cycle": "450 °C", "where_the_film_loses_almost_only_N,_which_can't_last": "425 °C", "at_400_°C_where_the_cycles_give_no_growth": {"left_on_each_nm2": {"F*": 11, "N*": 5.7}}}, "rev-vdW-DF2, if every adsorbate crowds every other": {"50 to 400 °C": "no growth of Mo2N, with solid MoF3 favoured", "425 to 650 °C": "no growth of Mo2N"}, "rev-vdW-DF2, if a metal atom can join or leave the film with one halogen, as at a kink": {"50 to 200 °C": "no growth of Mo2N, with solid MoF3 favoured", "225 to 250 °C": "no growth of Mo2N, with solid C favoured", "275 to 400 °C": "no growth of Mo2N, with solid MoF3 favoured", "425 to 575 °C": "no growth of Mo2N", "600 to 650 °C": "etching, with solid C favoured"}}, "one_simulated_cycle": {"about": "Cycle 100 of rev-vdW-DF2's simulation at 400 °C, on each nm². Only the largest amounts are given.", "doses": [{"dose": "MoF6", "gases_given_off_less_taken_up": {}, "left_after_its_purge": {"F*": 13, "N*": 5.6}, "change_in_solids": {}}, {"dose": "(CH3)2NNH2", "gases_given_off_less_taken_up": {}, "left_after_its_purge": {"F*": 13, "N*": 5.6}, "change_in_solids": {}}]}, "simulated_window_up_to_400_°C": {"rev-vdW-DF2": "none", "r²SCAN+rVV10": "none", "optB88-vdW": "none", "RPBE": "none", "agreement": "No functional has one.", "rev-vdW-DF2, if every adsorbate crowds every other": "none", "rev-vdW-DF2, if the steps whose tops weren't found have no barrier": "none", "rev-vdW-DF2, if a metal atom can join or leave the film with one halogen, as at a kink": "none"}}